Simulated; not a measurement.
{"formula": "V2Co3Ga", "space_group": "Cmmm", "property": "altermagnetism and spin splitting", "method": {"name": "r²SCAN", "program": "dft", "known_error": "Its classing of a given order agreed with a second analysis for all 137 antiferromagnets in our tests, so it is as sure as the calculated order and structure."}, "notes": ["The remaining notes are on the crystal's structure and ground state.", "r²SCAN puts the magnetic metals Cr, Fe and Co too low in energy beside many of their compounds, so one that has been made can seem unstable, most of all where that element is among its competing phases.", "r²SCAN can give a metal moments that are too large, or that the real one lacks, and can choose the wrong order."], "caution": "The crystal's structure or ground state is in some doubt; see the notes after the results.", "values": {"is_altermagnet": false, "largest_spin_moment_within_a_sphere_μB": 1.48}, "structure": {"cell": {"a": 4.111, "b": 12.053, "c": 2.904}, "sites": [["V", "4i", 0, 0.3357, 0], ["Co", "2c", 0.5, 0, 0.5], ["Co", "4j", 0, 0.1748, 0.5], ["Ga", "2a", 0, 0, 0]], "relaxed_in": "r²SCAN", "starting_structure": "a calculated one from the Alexandria database"}, "ground_state": {"method": "r²SCAN", "program": "dft", "energy_above_hull_meV_per_atom": 66, "magnetic_order": "antiferromagnetic", "kind_of_order_is_decided_in_this_method": false}, "notes_on_the_results": {"notes": ["In the calculated order, spins are opposed in all of the Co2–Co2 pairs at 2.74 Å and in none of the Co1–Co1 pairs at 2.90 Å. An element's sites are numbered as they come in the structure. The real crystal's pattern can be another.", "It isn't an altermagnet, since a translation takes one spin's atoms to the other's, which makes the two spins' bands the same at every k-point. None of the orders that were searched is one.", "The remaining notes are on the crystal's structure and ground state.", "The magnetic order is undecided, since the lowest states are too close to rank with confidence."]}}